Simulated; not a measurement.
{"formula": "La2Mo2O7", "space_group": "I4_1/a", "property": "infrared spectrum", "method": {"name": "r²SCAN+U (U = 2.7 eV on Mo), from the harmonic vibrations at Γ and the Born charges, with those charges from Berry phases, and with the electronic permittivity in HSE06", "program": "dft", "known_error": "In our tests of r²SCAN on 200 measured infrared and Raman lines of 41 crystals, half of the frequencies were within 1.6% and nine in ten within 7%, soft ones worst, but no intensity was compared with a measurement; none of those tests was on a magnet."}, "notes": ["In our tests HSE06's electronic permittivity was 5% below the measured one in MnO, and 7 to 25% below PBEsol+U's in four oxides.", "By symmetry, the optical modes are 4Ag + 5Bg + 6Eg, seen in Raman spectra alone; 10Au + 11Eu, seen in infrared spectra alone; and 10Bu, seen in neither.", "Only a few kinds of bond are examined in naming a mode's motion, so it may also stretch others.", "The lines are at their harmonic, transverse frequencies. Stability away from Γ wasn't calculated. Intensities are areas, averaged over directions and for a mole of the formula as it's written. A relative one has the largest as 100, and is null where symmetry forbids the line. Brackets give the direction of the field that is absorbed. Only the main shares of the kinetic energy are given.", "The remaining notes are on the crystal's structure and ground state.", "The gap in r²SCAN+U may be too narrow, but a U on Mo or W can also open a gap in a crystal that is really a metal.", "r²SCAN+U can choose the wrong magnetic order, or give one to a crystal that really has none.", "With a U, an order of the d orbitals can distort a crystal far more than it really does."], "values": {"infrared_active_lines": 21, "strongest_line_cm-1": 368, "its_intensity_km_per_mol": 3454, "total_intensity_km_per_mol": 13599, "highest_polar_longitudinal_frequency_cm-1": 639, "lines": [{"frequency_cm-1": 53, "symmetry": "Eu (⊥ c)", "relative_intensity": 0, "raman_active": false, "kinetic_energy": "La 98%"}, {"frequency_cm-1": 56, "symmetry": "Bu", "relative_intensity": null, "raman_active": false, "kinetic_energy": "La 99%"}, {"frequency_cm-1": 92, "symmetry": "Bu", "relative_intensity": null, "raman_active": false, "kinetic_energy": "La 83%"}, {"frequency_cm-1": 94, "symmetry": "Au (∥ c)", "relative_intensity": 1, "raman_active": false, "kinetic_energy": "La 83%"}, {"frequency_cm-1": 107, "symmetry": "Eu (⊥ c)", "relative_intensity": 9, "raman_active": false, "kinetic_energy": "La 45%, Mo 43%"}, {"frequency_cm-1": 109, "symmetry": "Au (∥ c)", "relative_intensity": 5, "raman_active": false, "kinetic_energy": "La 44%, Mo 42%"}, {"frequency_cm-1": 140, "symmetry": "Eu (⊥ c)", "relative_intensity": 6, "raman_active": false, "kinetic_energy": "La 70%, Mo 20%"}, {"frequency_cm-1": 141, "symmetry": "Au (∥ c)", "relative_intensity": 3, "raman_active": false, "kinetic_energy": "La 87%"}, {"frequency_cm-1": 155, "symmetry": "Eu (⊥ c)", "relative_intensity": 3, "raman_active": false, "kinetic_energy": "Mo 72%, La 18%"}, {"frequency_cm-1": 160, "symmetry": "Bu", "relative_intensity": null, "raman_active": false, "kinetic_energy": "Mo 79%, O 20%"}, {"frequency_cm-1": 199, "symmetry": "Au (∥ c)", "relative_intensity": 4, "raman_active": false, "kinetic_energy": "O 49%, Mo 43%"}, {"frequency_cm-1": 218, "symmetry": "Bu", "relative_intensity": null, "raman_active": false, "kinetic_energy": "Mo 49%, O 38%"}, {"frequency_cm-1": 225, "symmetry": "Eg", "relative_intensity": null, "raman_active": true, "kinetic_energy": "O 100%"}, {"frequency_cm-1": 229, "symmetry": "Eu (⊥ c)", "relative_intensity": 15, "raman_active": false, "kinetic_energy": "Mo 58%, O 36%"}, {"frequency_cm-1": 240, "symmetry": "Au (∥ c)", "relative_intensity": 2, "raman_active": false, "kinetic_energy": "Mo 62%, O 27%"}, {"frequency_cm-1": 247, "symmetry": "Ag", "relative_intensity": null, "raman_active": true, "kinetic_energy": "O 100%"}, {"frequency_cm-1": 249, "symmetry": "Bu", "relative_intensity": null, "raman_active": false, "kinetic_energy": "Mo 49%, La 28%, O 23%"}, {"frequency_cm-1": 278, "symmetry": "Bg", "relative_intensity": null, "raman_active": true, "kinetic_energy": "O 100%"}, {"frequency_cm-1": 279, "symmetry": "Eu (⊥ c)", "relative_intensity": 6, "raman_active": false, "kinetic_energy": "O 90%"}, {"frequency_cm-1": 287, "symmetry": "Ag", "relative_intensity": null, "raman_active": true, "kinetic_energy": "O 100%"}, {"frequency_cm-1": 295, "symmetry": "Bu", "relative_intensity": null, "raman_active": false, "kinetic_energy": "La 66%, Mo 32%"}, {"frequency_cm-1": 299, "symmetry": "Eg", "relative_intensity": null, "raman_active": true, "kinetic_energy": "O 100%"}, {"frequency_cm-1": 304, "symmetry": "Au (∥ c)", "relative_intensity": 0, "raman_active": false, "kinetic_energy": "O 92%"}, {"frequency_cm-1": 307, "symmetry": "Eu (⊥ c)", "relative_intensity": 20, "raman_active": false, "kinetic_energy": "O 75%, Mo 23%"}, {"frequency_cm-1": 317, "symmetry": "Bu", "relative_intensity": null, "raman_active": false, "kinetic_energy": "O 81%"}, {"frequency_cm-1": 335, "symmetry": "Bg", "relative_intensity": null, "raman_active": true, "kinetic_energy": "O 100%"}, {"frequency_cm-1": 353, "symmetry": "Au (∥ c)", "relative_intensity": 71, "raman_active": false, "kinetic_energy": "O 54%, Mo 36%"}, {"frequency_cm-1": 368, "symmetry": "Eu (⊥ c)", "relative_intensity": 100, "raman_active": false, "kinetic_energy": "O 81%"}, {"frequency_cm-1": 373, "symmetry": "Bg", "relative_intensity": null, "raman_active": true, "kinetic_energy": "O 100%"}, {"frequency_cm-1": 381, "symmetry": "Au (∥ c)", "relative_intensity": 1, "raman_active": false, "kinetic_energy": "O 82%"}, {"frequency_cm-1": 384, "symmetry": "Eg", "relative_intensity": null, "raman_active": true, "kinetic_energy": "O 100%"}, {"frequency_cm-1": 389, "symmetry": "Bu", "relative_intensity": null, "raman_active": false, "kinetic_energy": "O 71%, Mo 26%"}, {"frequency_cm-1": 397, "symmetry": "Eu (⊥ c)", "relative_intensity": 65, "raman_active": false, "kinetic_energy": "O 79%, Mo 20%", "motion": "stretches Mo–O"}, {"frequency_cm-1": 406, "symmetry": "Bu", "relative_intensity": null, "raman_active": false, "kinetic_energy": "O 65%, Mo 32%"}, {"frequency_cm-1": 425, "symmetry": "Au (∥ c)", "relative_intensity": 11, "raman_active": false, "kinetic_energy": "O 64%, Mo 35%", "motion": "stretches Mo–O"}, {"frequency_cm-1": 476, "symmetry": "Eu (⊥ c)", "relative_intensity": 41, "raman_active": false, "kinetic_energy": "O 88%", "motion": "stretches Mo–O"}, {"frequency_cm-1": 480, "symmetry": "Ag", "relative_intensity": null, "raman_active": true, "kinetic_energy": "O 100%"}, {"frequency_cm-1": 486, "symmetry": "Au (∥ c)", "relative_intensity": 27, "raman_active": false, "kinetic_energy": "O 88%", "motion": "stretches Mo–O"}, {"frequency_cm-1": 505, "symmetry": "Eg", "relative_intensity": null, "raman_active": true, "kinetic_energy": "O 100%", "motion": "stretches Mo–O"}, {"frequency_cm-1": 525, "symmetry": "Bg", "relative_intensity": null, "raman_active": true, "kinetic_energy": "O 100%"}, {"frequency_cm-1": 530, "symmetry": "Eg", "relative_intensity": null, "raman_active": true, "kinetic_energy": "O 100%"}, {"frequency_cm-1": 530, "symmetry": "Bu", "relative_intensity": null, "raman_active": false, "kinetic_energy": "O 97%", "motion": "stretches Mo–O"}, {"frequency_cm-1": 535, "symmetry": "Eu (⊥ c)", "relative_intensity": 3, "raman_active": false, "kinetic_energy": "O 98%", "motion": "stretches Mo–O"}, {"frequency_cm-1": 557, "symmetry": "Ag", "relative_intensity": null, "raman_active": true, "kinetic_energy": "O 100%", "motion": "stretches Mo–O"}, {"frequency_cm-1": 672, "symmetry": "Bg", "relative_intensity": null, "raman_active": true, "kinetic_energy": "O 100%", "motion": "stretches Mo–O"}, {"frequency_cm-1": 675, "symmetry": "Eg", "relative_intensity": null, "raman_active": true, "kinetic_energy": "O 100%", "motion": "stretches Mo–O"}]}, "structure": {"origin_choice": 2, "cell": {"a": 7.515, "c": 10.624}, "sites": [["La", "8c", 0, 0, 0], ["Mo", "8d", 0, 0, 0.5], ["O", "4a", 0, 0.25, 0.125], ["O", "8e", 0, 0.25, 0.4219], ["O", "16f", 0.204, 0.0441, 0.6319]], "relaxed_in": "r²SCAN+U (U = 2.7 eV on Mo)", "starting_structure": "a calculated one from the Alexandria database"}, "ground_state": {"method": "r²SCAN+U", "program": "dft", "energy_above_hull_meV_per_atom": 0, "magnetic_order": "ferromagnetic"}, "notes_on_the_results": {"notes": ["The Born charges, as means over directions and each element's atoms, are 4.18 for La, 5.41 for Mo and −2.74 for O. A line's dipole needn't follow from the mean Born charges, since their principal values run from 4.00 to 6.54 for Mo and from −4.42 to −1.77 for O.", "The remaining notes are on the crystal's structure and ground state.", "The crystal's relaxation began in space group Fd-3m with 22 atoms in the primitive cell, and didn't keep that symmetry.", "The gap depends on the magnetic order: on the k-points of the final runs in r²SCAN+U, an order with opposed spins at +16.7 meV per Mo has a gap about 0.3 eV wider than the given order's."]}, "run_times": {"this_property": ["r²SCAN+U finite-difference Γ-point phonons with their ground state (22 atoms, 4×4×4 k-mesh, spin-polarised): 7.4 min on 16 vCPUs (AMD EPYC).", "r²SCAN+U single point with Berry-phase polarisation, 18 runs (22 atoms, 5×5×5 k-mesh, spin-polarised): 13 to 80 s each on 16 vCPUs, summing to 17 min.", "HSE06 single point (22 atoms, 3×3×3 k-mesh, spin-polarised): 3.4 min on 16 vCPUs (Intel Xeon).", "HSE06 DFPT permittivity and Born charges with their ground state (22 atoms, 3×3×3 k-mesh, further k-points of its own for the field's response, spin-polarised): 3.5 min on 32 vCPUs (AMD EPYC).", "Together these used 9.4 vCPU-hours."]}}